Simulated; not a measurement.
{"formula": "Mg2In3CrS8", "space_group": "R-3m", "property": "band gap", "method": {"name": "HSE06, without phonons or spin–orbit coupling", "program": "dft", "known_error": "In our tests on 44 magnetic insulators of 3d metals, HSE06 missed the measured gap, mostly an edge of absorption, by 0.7 eV on average, and was usually too wide."}, "notes": ["Whether the gap is direct is judged in the zone of the magnetic cell, which is twice as large as the crystal's primitive cell and folds its bands.", "HSE06 can open a false gap in a magnetic chalcogenide, pnictide or intermetallic compound of V, Cr, Fe, Co or Ni that is really a metal, or make a real gap far too wide: in one of our tests three times the measured one.", "Excitations within a partly filled d shell can absorb light far below this gap.", "HSE06 with spin–orbit coupling isn't set up here for magnets.", "Spin–orbit coupling, which is left out, may change this gap.", "The remaining notes are on the crystal's structure and ground state.", "r²SCAN can choose the wrong magnetic order, or give one to a crystal that really has none."], "structure": {"cell": {"a": 7.549, "c": 18.365}, "sites": [["Mg", "6c", 0, 0, 0.3749], ["In", "9d", 0.5, 0, 0.5], ["Cr", "3a", 0, 0, 0], ["S", "6c", 0, 0, 0.2427], ["S", "18h", 0.1518, 0.8482, 0.08]], "relaxed_in": "r²SCAN", "starting_structure": "a calculated one from the Materials Project"}, "values": {"band_gap_eV": 2.58, "gap_type": "indirect, but nearly direct", "least_direct_gap_eV": 2.6, "band_gap_with_spin_orbit_eV": null}, "ground_state": {"method": "r²SCAN", "program": "dft", "energy_above_hull_meV_per_atom": 18, "band_gap_eV": 1.89, "magnetic_order": "antiferromagnetic"}, "run_times": {"this_property": ["HSE06 single point with band energies (28 atoms, 16 k-points, bands at 2 k-points, spin-polarised): 94 s on 16 vCPUs (AMD EPYC)."]}}